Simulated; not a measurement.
{"formula": "Y3Rh2Cu", "space_group": "P-3m1", "property": "electric field gradients and quadrupole couplings", "method": {"name": "r²SCAN", "program": "dft", "known_error": "In our tests on 74 crystals, 83 quadrupole couplings of various elements lay typically 10% from the measured ones, and within 25% four times in five, though small ones can be far off."}, "notes": ["The gradients are for atoms at rest. Vzz is the tensor's principal value of largest size. A coupling is the size of eQVzz/h, for the isotope's tabulated quadrupole moment Q (Stone, IAEA, INDC(NDS)-0833, 2021). A site's number counts its element's sites in the structure's order."], "caution": "Some of these results are doubtful; see the notes after them.", "values": {"sites": {"Y1": {"Vzz_1e21_V_per_m2": -0.46, "asymmetry": 0.0}, "Y2": {"Vzz_1e21_V_per_m2": 1.45, "asymmetry": 0.0}, "Y3": {"Vzz_1e21_V_per_m2": -1.02, "asymmetry": 0.0}, "Rh1": {"Vzz_1e21_V_per_m2": null}, "Rh2": {"Vzz_1e21_V_per_m2": -0.64, "asymmetry": 0.0}, "Rh3": {"Vzz_1e21_V_per_m2": -0.51, "asymmetry": 0.0}, "Cu": {"Vzz_1e21_V_per_m2": -0.04}}}, "structure": {"cell": {"a": 4.847, "c": 11.913}, "sites": [["Y", "2c", 0, 0, 0.2476], ["Y", "2d", "1/3", "2/3", 0.0817], ["Y", "2d", "1/3", "2/3", 0.5835], ["Rh", "1a", 0, 0, 0], ["Rh", "1b", 0, 0, 0.5], ["Rh", "2d", "1/3", "2/3", 0.833], ["Cu", "2d", "1/3", "2/3", 0.3313]], "relaxed_in": "r²SCAN", "starting_structure": "a calculated one from the Alexandria database"}, "ground_state": {"method": "r²SCAN", "program": "dft", "energy_above_hull_meV_per_atom": 17, "magnetic_order": "none"}, "notes_on_the_results": {"notes": ["In 10²¹ V/m², Vzz comes out as +0.02 (asymmetry 0.00) at Rh1. That isn't given as a value, since it changes much with the k-points.", "At Cu, a coarser mesh of k-points changes the gradient by 102%.", "By Löwdin's projections, Cu's d orbitals hold 9.72 electrons, and dxy + dx²−y² − (dxz + dyz)/2 − dz² is 0.00, with z along the axis of Vzz. These counts move charge from anions to cations, so they compare only between sites with like neighbours, and to about 0.03 electron. A positive imbalance makes Vzz more positive, but uneven p orbitals, which aren't counted, often outweigh it.", "At Y1, Y2, Y3, Rh2 and Rh3, a coarser mesh of k-points may change the gradient by up to a quarter, or by 0.04 × 10²¹ V/m² where it is small.", "At Cu the asymmetry comes out as 0.00, with Vzz along c (towards a neighbouring Y), and 63Cu's coupling and highest NQR line as 0.19 and 0.095 MHz. Only Vzz is given as a value, and it shows only that the gradient is near zero, since in a metal so small a one may be mostly the k-mesh's noise."]}, "run_times": {"this_property": ["r²SCAN single point with electric field gradients (12 atoms, 882 k-points): 17 s on 16 vCPUs (AMD EPYC).", "r²SCAN single point with electric field gradients (12 atoms, 450 k-points): 34 s on 4 vCPUs (AMD EPYC).", "r²SCAN single point (12 atoms, 450 k-points): 51 s on 4 vCPUs (AMD EPYC).", "Together these used 10 vCPU-minutes."]}}